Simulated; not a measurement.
{"formula": "LaPdSn2", "space_group": "Cmcm", "property": "surface energy and work function", "of": {"face": "(0 1 0)", "termination": "Sn, with La at 1.28 Å beneath it as cut"}, "method": {"name": "r²SCAN on a slab", "program": "dft", "known_error": "In our r²SCAN tests, work functions were 0.2 eV too low on average and up to 0.7 (37 faces of 16 crystals), and five elements' mean surface energies within 21% of measurement; compounds' are untested."}, "notes": ["The surface stress is rough: in our test on one face of a metal, it went from 0.8 to 1.9 N/m with the mesh and the thickness.", "The cut breaks 18.9 La–Sn (3.67 Å) and 9.4 Sn–Sn (2.82 Å) bonds per nm², for the two new faces together.", "The slab is bare and stoichiometric. A learned potential (PET-OMat) chose its cut and starting positions, from which r²SCAN relaxed it, with its middle held. A reconstruction may have been missed, and no other thickness was tried.", "The values leave out spin–orbit coupling."], "structure": {"cell": {"a": 4.55, "b": 19.174, "c": 4.653}, "sites": [["La", "4c", 0, 0.1086, 0.25], ["Pd", "4c", 0, 0.3229, 0.25], ["Sn", "4c", 0, 0.4583, 0.25], ["Sn", "4c", 0, 0.7484, 0.25]], "relaxed_in": "r²SCAN", "starting_structure": "a calculated one from the Materials Project", "slab": {"atoms": 16, "thickness_A": 19.2, "surface_cell": {"a": 4.55, "b": 4.65, "gamma": 90.0}}}, "values": {"surface_energy_J_per_m2": 1.17, "work_function_eV": 4.58, "tensile_surface_stress_averaged_over_directions_N_per_m": 1.1, "outer_atoms_move_out_from_slab_middle_A": {"Sn": -0.03}}, "ground_state": {"method": "r²SCAN", "program": "dft", "energy_above_hull_meV_per_atom": 0, "magnetic_order": "none"}, "run_times": {"this_property": ["The learned potential PET-OMat, first guess at the structure, which DFT may not use (8 atoms): 9 s on 4 vCPUs (AMD EPYC).", "The learned potential PET-OMat, screening and relaxations of candidate slabs, 3 runs (at most 112 atoms): from 36 s (1 face) to 4.3 min (14 faces) on 16 vCPUs (AMD EPYC), summing to 5.5 min.", "r²SCAN relaxation in a fixed cell, 3 runs (cell with vacuum): from 25 s (16 atoms, 64 k-points, 4 steps) to 85 s (32 atoms, 24 k-points, 5 steps) on 16 vCPUs (AMD EPYC), summing to 2.7 min.", "r²SCAN single point, 6 runs: from 19 s (8 atoms, 1,008 k-points) to 71 s (32 atoms, 45 k-points, cell with vacuum) on 16 vCPUs (AMD EPYC), summing to 3.8 min.", "Together these used 3.2 vCPU-hours.", "These runs were for 3 cuts of its faces together."]}}